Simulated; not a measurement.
{"step": "Mo(CH2CHCH2)Cp(CO)2* → Mo(CH2CHCH)Cp(CO)2* + H*", "covered_by": "O*, 8 in the cell, or 4.6 a nm²", "abbreviations": {"Cp": "cyclopentadienyl, C5H5"}, "face": "Mo(110)", "about": "Part of a network of reactions for the thermal atomic layer deposition of Mo on itself. The slab was cut from the crystal at rev-vdW-DF2's lattice (a = 3.149 Å), and is 6.7 Å thick, with its lowest 50% of atoms held. In rev-vdW-DF2's tests of this slab with Cl, CO and an adatom, a finer k-mesh than the energies' moved an energy of adsorption by up to 0.03 eV (1.5%), a wider cell (where the site was the same) by 0.02 eV (0.8%), and more held layers by 0.02 eV (0.9%), where the percentages are of those energies' mean size. ", "method": "Plane-wave PAW DFT in our DFT code. rev-vdW-DF2 made the structures and vibrations, from starts that learned potentials proposed, and r²SCAN+rVV10, optB88-vdW and RPBE are single points on those structures. optB88-vdW is close kin to rev-vdW-DF2, so their agreement shows little. RPBE has no dispersion, so it binds large fragments too weakly, to the slab and to each other. A star marks what is adsorbed. Energies are electronic, with no zero-point energy unless they say so. PET-MAD ran with D3 dispersion. The slab is Mo100, with its lowest 50 atoms held, in a cell of 1.75 nm² by 25 Å, with a dipole correction. Its k-mesh is 2×2 shifted for structures and 3×3 for energies, which are extrapolated from a Gaussian smearing of 0.2 eV. Each energy had a search for lower electronic states. rev-vdW-DF2's also tested for a magnet, and the other methods have spin only where it found one. In a bond or a structure the slab's atoms are marked (s) and the layer's (l), and z is from the slab's highest atom under the layer alone. Atoms count as bonded within 1.22 times the sum of their covalent radii plus 0.1 Å, and hollows of different stacking aren't told apart. Wavenumbers are with the slab held still, so by the reduced mass the stretch of a bond to one of its atoms is too low, by up to about half where that atom is much the lighter. The layer is held still too, so the stretch of a heavy atom's bond to one of its light atoms can be several times too low. The layer's copies are spectators, and whatever the equation names is added to them. Every structure has that same count, which stay whole on the slab but are arranged anew, and its energy is taken against the layer alone, as its own search arranged it, which needn't be the lowest way. What is added can squeeze the spectators into the rest of a small cell, which can cost more than on a wide face at this coverage. Only a metal atom that is added, bare or in a complex, may bond to spectators, and not if one of its ligands is their like. Any other bond to one counts as another species, and so as another step. Whether such a layer would form, or last at a process's temperature, isn't tested here. Each reactant and product is at its lowest found, in a cell of its own with the whole layer. But Mo(CH2CHCH2)Cp(CO)2* was sought by landing the free molecule, so a lower form may lie behind a barrier. A path may pass through such a form, and the values still count from the given one.", "the_layer_alone_in_rev-vdW-DF2": {"copies_by_their_bonds": {"O to 3 Mo": 8}}, "search": "The learned potential PET-MAD began 18 scans and 40 guesses with the bonds half made, tried tops in 64 further arrangements of the spectators, and refined the lowest. DFT tried 3 of its lowest paths, and a lower one may exist. Moves between sites, of the spectators too, are taken to be faster than the step.", "known_errors": ["Against 15 barriers of small molecules on Ru, Rh, Ir and NiAl, derived from measurements (three are those of functionals that match molecular beams, one of them RPBE), the mean absolute error was 0.41 eV (46% of the mean size) in rev-vdW-DF2, 0.50 (55%) in r²SCAN+rVV10, 0.35 (39%) in optB88-vdW and 0.16 (18%) in RPBE. On average rev-vdW-DF2 put the 7 from the gas 0.56 eV (77%) too low, the 5 splittings on the surface 0.29 eV (31%) too low and the 3 recombinations 0.28 eV (22%) too high. In rev-vdW-DF2, 29 differences between them of over 0.2 eV (0.87 on average) were 58% off, and 86% had the right sign. So rev-vdW-DF2 missed our pass mark (0.2 eV and 25%, with differences under 50% off and 85% right in sign). RPBE met it. Trends between faces are barely tested. No measured case had a halogen, a precursor or a large ligand, or was on Mo or a silicide.", "In all 26 whole reactions that were checked against tabulated enthalpies (of metal halides, carbonyls and RuO₄), all four methods put the way from the gaseous precursor to the film too far uphill, by a mean 1.6 to 1.9 eV a molecule (47% to 57% of the mean size). Their spread doesn't show this error, and how it's shared among the steps is unknown.", "That check is of clean faces. Among spectators only two values were checked, water's binding among O on Ru and CO's barrier to burning among O on Rh (with 0.44 of a layer, against the measured 0.5), and the mean absolute error was 0.18 eV (20% of the mean size) in rev-vdW-DF2, 0.33 (37%) in r²SCAN+rVV10, 0.18 (21%) in optB88-vdW and 0.27 (30%) in RPBE. These are too few for a pass.", "A lower arrangement may exist. A fragment that is no step's reactant has seldom had such a start.", "Of 161 random states and tops on covered faces, a search twice as long from another seed found one lower by over 0.1 eV for 29 (18%), by 1.12 eV at most, and only a higher one for 25. It found one for 1 of the 2 that had none.", "In 14 random cases with no spin in the narrower cells, VASP's r²SCAN+rVV10 gave the saddles' heights over their two ends within 0.008 eV of this program's on average (1.0% of their mean size), and 0.04 eV at worst."], "outcome": "The top is a saddle that was converged on DFT's forces, with a negative curvature along its mode. DFT relaxations from its two sides gave the structures before and after it. Those could stop at 0.05 eV/Å, so either may be a shelf and no true minimum.", "top_above_the_reactants_eV": {"covered": {"rev-vdW-DF2": 0.47, "r²SCAN+rVV10": 0.48, "optB88-vdW": 0.53, "RPBE": 0.55, "range": "0.08 eV, 16% of their mean size (0.06 eV without RPBE)"}, "clean": {"rev-vdW-DF2": 0.46, "r²SCAN+rVV10": 0.46, "optB88-vdW": 0.51, "RPBE": 0.54}}, "top_above_the_free_molecule_eV": {"covered": {"rev-vdW-DF2": -4.3, "r²SCAN+rVV10": -4.93, "optB88-vdW": -3.93, "RPBE": -1.2, "range": "3.73 eV, 104% of their mean size (1.00 eV without RPBE)", "signs": "agree"}, "clean": {"rev-vdW-DF2": -4.71, "r²SCAN+rVV10": -5.28, "optB88-vdW": -4.35, "RPBE": -1.79}}, "rise_of_the_top_from_the_clean_face_eV": {"rev-vdW-DF2": 0.41, "r²SCAN+rVV10": 0.35, "optB88-vdW": 0.42, "RPBE": 0.59, "range": "0.24 eV, 54% of their mean size (0.07 eV without RPBE)", "signs": "agree"}, "rates": {"about": "By transition-state theory, at kT/h over the highest in free energy of the top and the two sides, with no tunnelling, diffusion or count of equivalent paths. Where two fragments meet, a constant is per site, and is to be multiplied by both coverages. The adsorbate's atoms vibrate harmonically on a rigid slab, with imaginary modes and those under 50 cm⁻¹ raised to that, which understates the entropy of what is loosely bound. They leave out the layer's own vibrations and the entropy of its arrangements. The products apart have no energy here, so no rise to them is counted.", "°C": [200, 300, 400], "forward": {"rev-vdW-DF2_zero_point_change_to_the_top_eV": -0.15, "rev-vdW-DF2_prefactor_over_the_top_at_300_°C_per_s": "8.2e+12", "log10_rate_constant_per_s": {"rev-vdW-DF2": [9.4, 10.1, 10.6], "r²SCAN+rVV10": [9.4, 10.0, 10.5], "optB88-vdW": [8.8, 9.6, 10.2], "RPBE": [8.6, 9.4, 10.0], "range": [0.8, 0.7, 0.6], "range_without_RPBE": [0.6, 0.5, 0.4]}}, "from_the_gas": {"about": "Of an ideal gas that is trapped at every collision, and then either leaves or takes this step, on 15 sites a nm². It assumes a free way to where the path begins, which may be a ready hole in the layer, so the real chance may be orders of magnitude lower.", "collisions_per_site_and_s_at_10_Pa": [5000.0, 4600.0, 4200.0], "log10_chance_per_collision_if_the_way_in_is_free": {"rev-vdW-DF2": [0.0, 0.0, 0.0], "r²SCAN+rVV10": [0.0, 0.0, 0.0], "optB88-vdW": [0.0, 0.0, 0.0], "RPBE": [0.0, 0.0, 0.0], "range": [0.0, 0.0, 0.0], "range_without_RPBE": [0.0, 0.0, 0.0]}}}, "in_rev-vdW-DF2": {"apart": {"Mo(CH2CHCH2)Cp(CO)2*": "Mo to 4 Mo; C to 2 Mo; C to 1 Mo; C to 3 Mo (×3); O to 2 Mo (×2)"}, "along_the_path": {"before": {"eV_against_the_top_on_the_structures_mesh": -0.47, "parting_C2–H3_Å": 1.13, "bonded": "Mo to 4 Mo; C to 2 Mo; C to 1 Mo; C to 3 Mo (×3); O to 2 Mo (×2)"}, "top": {"eV_against_the_top_on_the_structures_mesh": 0.0, "parting_C2–H3_Å": 1.69, "bonded": "Mo to 4 Mo; C to 3 Mo (×4); H to 1 Mo; C to 1 Mo; O to 2 Mo (×2)"}, "after": {"eV_against_the_top_on_the_structures_mesh": -0.77, "parting_C2–H3_Å": 3.02, "bonded": "Mo to 4 Mo; C to 3 Mo (×4); H to 3 Mo; C to 1 Mo; O to 2 Mo (×2)"}}, "at_the_top": {"bonds_to_the_slab_Å": {"Mo1–Mo(s)": [2.66, 3.05, 3.17, 3.21], "C2–Mo(s)": [2.17, 2.35, 2.65], "H3–Mo(s)": [1.8], "C5–Mo(s)": [2.3], "C7–Mo(s)": [2.38, 2.41, 2.55], "C20–Mo(s)": [2.08, 2.26, 2.34], "O21–Mo(s)": [2.13, 2.35], "C22–Mo(s)": [2.1, 2.24, 2.35], "O23–Mo(s)": [2.13, 2.37]}, "own_bonds_Å": {"Mo1–C5": 2.49, "C2–C5": 1.46, "C5–C7": 1.53, "Mo1–C10": 2.36, "Mo1–C12": 2.34, "C10–C12": 1.42, "Mo1–C14": 2.32, "C12–C14": 1.42, "Mo1–C16": 2.37, "C14–C16": 1.43, "Mo1–C18": 2.4, "C10–C18": 1.44, "C16–C18": 1.41, "Mo1–C20": 2.12, "C20–O21": 1.37, "Mo1–C22": 2.1, "C22–O23": 1.37}, "bader_charge_e": -2.88, "bader_charges_e": {"Mo1": 1.16, "C2": -0.48, "C5": -0.3, "C7": -0.41, "C10": -0.14, "C12": -0.1, "C14": -0.12, "C16": -0.1, "C18": -0.12, "C20": -0.27, "O21": -1.05, "C22": -0.28, "O23": -1.06}, "work_function_eV": {"the_layer_alone": 5.01, "with_it": 4.22}, "wavenumbers_cm-1": "876i 60 74 93 127 152 170 172 195 227 251 258 288 309 331 342 349 351 354 357 375 394 429 448 463 524 541 582 582 598 633 649 803 818 822 837 841 848 915 927 943 987 995 1007 1010 1033 1054 1057 1071 1087 1113 1168 1216 1250 1339 1351 1358 1412 1428 1610 2685 2948 2965 3051 3128 3135 3141 3152 3158", "to_the_nearest_spectators_Å": ["H8–O(l) 2.53", "H9–O(l) 2.55", "O21–O(l) 2.69"], "structure_Å": "Mo1 0.00 0.00 2.23; C2 -0.11 -2.95 1.67; H3 -0.39 -4.62 1.69; H4 0.80 -2.94 2.30; C5 -1.19 -2.18 2.27; H6 -1.14 -2.07 3.35; C7 -2.61 -2.49 1.79; H8 -2.78 -3.58 2.03; H9 -3.35 -1.92 2.37; C10 0.55 -0.58 4.45; H11 0.84 -1.60 4.73; C12 1.43 0.44 4.02; H13 2.51 0.35 3.90; C14 0.66 1.61 3.77; H15 1.03 2.57 3.40; C16 -0.71 1.31 4.07; H17 -1.54 2.00 3.97; C18 -0.78 -0.03 4.50; H19 -1.68 -0.56 4.79; C20 -0.84 1.72 1.32; O21 -1.20 2.98 1.70; C22 1.91 -0.22 1.36; O23 3.23 -0.25 1.70; Mo(s) -1.22 -1.70 0.02; Mo(s) -2.03 0.80 -0.12; Mo(s) 1.41 -1.66 -0.08; Mo(s) 0.74 1.00 -0.12; Mo(s) -0.18 -4.26 -0.06; Mo(s) -2.98 -4.22 -0.06; Mo(s) -3.87 -1.74 -0.12; Mo(s) -0.13 3.46 -0.07; Mo(s) -2.89 3.49 0.16; Mo(s) 3.36 0.94 -0.07; Mo(s) 4.34 -1.58 0.09; O(l) -3.24 -5.89 1.12; O(l) -5.22 -0.71 1.13; O(l) -2.56 5.24 1.19"}}, "doubts": ["The barrier to getting through the layer from the gas has no estimate here, and may be what limits this step.", "Some of these results are doubtful; see the notes after them."], "notes_on_the_results": {"doubts": ["On PET-MAD 19 of 112 starts of Mo(CH2CHCH2)Cp(CO)2* on the clean face broke up, so it may split as it lands. Its state is only the lowest that stayed whole."]}, "run_times": ["a search for a fragment's layers with the learned potential PET-MAD (137 atoms): 3,365 s on 16 vCPUs (AMD EPYC).", "anneals by molecular dynamics, and relaxations with a learned potential, and not DFT (108 atoms): 168 s on one shared H100.", "relaxations with a learned potential, and not DFT (108 atoms): 2 s on one shared H100.", "rev-vdW-DF2 relaxation of a slab in our DFT code, 4 runs (108 atoms): 84 to 111 s each on 16 vCPUs (AMD EPYC).", "rev-vdW-DF2 single point on a slab in our DFT code, with a search for lower electronic states, 4 runs (108 to 131 atoms): 52 to 1,772 s each on 16 vCPUs (AMD EPYC, Intel Xeon).", "a search for a fragment's poses with the learned potential PET-MAD (123 atoms): 1,533 s on 16 vCPUs (AMD EPYC).", "a search for a step's saddles with the learned potential PET-MAD, 2 runs (123 to 131 atoms): 1,256 to 2,184 s each on 16 vCPUs (AMD EPYC, Intel Xeon).", "a search for a fragment's poses among spectators with the learned potential PET-MAD (131 atoms): 1,459 s on 16 vCPUs (AMD EPYC).", "rev-vdW-DF2 search for a saddle and its ends in our DFT code, with the learned potential PET-MAD choosing the steps (131 atoms): 1,779 s on 16 vCPUs (AMD EPYC).", "r²SCAN+rVV10 single point on a slab in our DFT code, with a search for lower electronic states, 2 runs (108 to 131 atoms): 346 to 955 s each on 16 vCPUs (AMD EPYC, Intel Xeon).", "optB88-vdW single point on a slab in our DFT code, with a search for lower electronic states, 2 runs (108 to 131 atoms): 77 to 131 s each on 16 vCPUs (AMD EPYC).", "RPBE single point on a slab in our DFT code, with a search for lower electronic states, 2 runs (108 to 131 atoms): 122 to 129 s each on 16 vCPUs (AMD EPYC, Intel Xeon).", "rev-vdW-DF2 force constants of an adsorbate by finite differences in our DFT code, 4 runs (131 atoms): 1,398 to 2,850 s each on 16 vCPUs (AMD EPYC, Intel Xeon)."]}